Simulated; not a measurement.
{"formula": "BiB3O6", "space_group": "C2", "property": "the elastic constants, and the bulk, shear and Young's moduli", "method": {"name": "small strains, starting from the crystal as relaxed in optB88-vdW", "program": "VASP 6.6.1", "run_in": "optB88-vdW", "as_run": ["VASP strained the relaxed crystal, in optB88-vdW."], "by_quantity": ["bulk modulus: optB88-vdW, Hill's mean"], "in_general": "The cell is strained slightly along each independent direction, its atoms are relaxed, and the elastic constants are read from the stresses, in the ground state's own method and magnetic order. The moduli are Hill's means for a dense polycrystal at 0 K. They say how a perfect crystal gives at first, and nothing of when it yields or breaks. Our DFT code, VASP or ABINIT gives the forces and stresses, and our own scripts fit the constants to them. Outside our DFT code they also relax the atoms, and they correct VASP's stress for its cutoff."}, "notes": ["VASP strained the relaxed crystal, in optB88-vdW."], "caution": "Some of these results are doubtful; see the notes after them.", "values": {"bulk_modulus_in_GPa": 49, "shear_modulus_in_GPa": 31, "Young's_modulus_in_GPa": 77}, "structure": {"cell": {"a": 7.228, "b": 4.922, "c": 6.553, "beta": 104.88}, "sites": [["Bi", "2a", 0, 0, 0], ["B", "2b", 0, 0.6888, 0.5], ["B", "4c", 0.2485, 0.5405, 0.3054], ["O", "4c", 0.0923, 0.8708, 0.6824], ["O", "4c", 0.1436, 0.5161, 0.4477], ["O", "4c", 0.2105, 0.6941, 0.1242]], "relaxed_in": "optB88-vdW", "starting_structure": "a measured one from the Crystallography Open Database"}, "notes_on_the_results": {"notes": ["Elastic constants in GPa (atoms relaxed under strains of about 1%, x along a and y in the plane of a and b): C₁₁ = 219, C₁₂ = 64.7, C₁₃ = 67.2, C₂₂ = 42.3, C₂₃ = 10.2, C₃₃ = 124, C₄₄ = 18.0, C₅₅ = 78.3, C₆₆ = 70.6, C₁₅ = −60.9, C₂₅ = 11.4, C₃₅ = −54.4, C₄₆ = −3.8.", "A polycrystal, by Hill's mean: bulk modulus 48.7 GPa, shear modulus 30.9 GPa, Young's modulus 76.6 GPa, Poisson's ratio 0.24. The crystal is so anisotropic that the mean is only a rough guide, since Reuss's and Voigt's bounds put the bulk modulus between 23.0 and 74.4 GPa and the shear modulus between 12.2 and 49.6 GPa."]}, "run_times": {"this_calculation": ["The learned potential PET-OMat, finite-difference Hessian to precondition DFT's relaxation, 9 runs (10 atoms): 7 to 10 s each on 4 vCPUs (AMD EPYC), summing to 73 s.", "VASP, optB88-vdW relaxation in a fixed cell for the elastic constants, 9 runs (10 atoms, 180 k-points): from 62 s (2 steps) to 8.2 min (4 steps) on 16 vCPUs (AMD EPYC), summing to 27 min.", "Together these used 7.3 vCPU-hours."]}}